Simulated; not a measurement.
{"formula": "Tl3SmAc2Se6", "space_group": "C2/m", "property": "effective masses", "method": {"name": "r²SCAN+rVV10 without spin–orbit coupling or phonons, as the bare bands' conductivity masses, averaged over each edge's carriers at 300 K", "program": "Our DFT code and BoltzTraP2 26.3.1", "known_error": "We have no test with 4f electrons in the core, and in our tests against HSE06 with spin–orbit coupling, r²SCAN's mean masses were 8% off for the electrons of 12 semiconductors and 13% off for the holes of nine, which were mostly too light."}, "notes": ["A carrier's mass is the harmonic mean over directions.", "The distance to the next band is the least at one k-point, among the states within 0.1 eV of the edge.", "Spin–orbit coupling on its heavy atoms can change the masses markedly.", "Real 4f levels, which are left out, can lie within the gap, and then take the place of a band edge.", "Coordinates of k are in the reciprocal axes of the conventional cell.", "The remaining notes are on the crystal's structure and ground state.", "Sm is calculated as trivalent, with its 4f electrons held in the core, so their moment and levels are left out. Its PAW file is pslibrary's, regenerated with an added f projector that was set by agreement with VASP.", "Sm's empty 4f level may really lie below the conduction band, and narrow the gap.", "The gap in r²SCAN+rVV10 is typically 20 to 30% too narrow, by our tests.", "The ground state's values with spin–orbit coupling are our DFT code's without it, plus the changes that VASP finds in r²SCAN, since our DFT code can't add it with our PAW files that hold 4f electrons in the core."], "values": {"electron_mass_mₑ": 0.85, "electron_masses_by_direction_mₑ": {"at 2° from a": 0.53, "along b": 0.96, "at 2° from the normal to the ab plane": 1.6}, "electron_density_of_states_mass_mₑ": 2.0, "effective_density_of_conduction_states_at_300_K_per_cm3": 7.1e+19, "conduction_bottom_at": "zone-boundary point k = (0.5, 0.5, −0.5)", "distance_to_the_next_conduction_band_eV": 0.09, "hole_mass_mₑ": 0.34, "hole_masses_by_direction_mₑ": {"normal to the ab plane": 0.23, "along a": 0.43, "along b": 0.43}, "hole_density_of_states_mass_mₑ": 0.34, "effective_density_of_valence_states_at_300_K_per_cm3": 4.9e+18, "valence_top_at": "zone-boundary point k = (0, 0, 0.5)", "distance_to_the_next_valence_band_eV": 0.98}, "structure": {"cell": {"a": 7.686, "b": 13.294, "c": 8.024, "beta": 108.57}, "sites": [["Tl", "2a", 0, 0, 0], ["Tl", "4g", 0, 0.3322, 0], ["Sm", "2d", 0, 0.5, 0.5], ["Ac", "4h", 0, 0.1665, 0.5], ["Se", "4i", 0.2554, 0, 0.7203], ["Se", "8j", 0.2311, 0.3411, 0.7163]], "relaxed_in": "r²SCAN+rVV10", "starting_structure": "a calculated one from the Alexandria database"}, "ground_state": {"method": "r²SCAN+rVV10", "program": "our DFT code", "energy_above_hull_meV_per_atom": 26, "magnetic_order_without_4f_moments": "none"}, "run_times": {"this_property": ["Our DFT code, r²SCAN+rVV10 single point with band energies, 6 runs (12 atoms, 3×3×3 k-mesh): from 23 s (bands at 52 k-points) to 90 s (bands at 320 k-points) on 16 vCPUs (Intel Xeon), summing to 5.7 min.", "BoltzTraP2, band interpolation and Boltzmann transport (12 atoms, 4 bands, 652 irreducible k-points): 29 s on 4 vCPUs (AMD EPYC).", "Together these used 92 vCPU-minutes."]}}